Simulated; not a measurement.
{"fragment": "N2H4", "formula": "H4N2", "covered_by": "CO*, 8 in the cell, or 7.8 a nm²", "face": "Ir(111)", "about": "Part of a network of reactions for the thermal atomic layer deposition of Ir on itself. The slab was cut from the crystal at rev-vdW-DF2's lattice (a = 3.859 Å), and is 11.1 Å thick, with its lowest 67% of atoms held. In rev-vdW-DF2's tests of this slab with Cl, CO and an adatom, a finer k-mesh than the energies' moved an energy of adsorption by up to 0.02 eV (1.0%), a wider cell (where the site was the same) by 0.05 eV (2.3%), and more held layers by 0.06 eV (2.9%), where the percentages are of those energies' mean size.", "method": "Plane-wave PAW DFT in our DFT code. rev-vdW-DF2 made the structures and vibrations, from starts that learned potentials proposed, and r²SCAN+rVV10, optB88-vdW and RPBE are single points on those structures. optB88-vdW is close kin to rev-vdW-DF2, so their agreement shows little. RPBE has no dispersion, so it binds large fragments too weakly, to the slab and to each other. A star marks what is adsorbed. Energies are electronic, with no zero-point energy unless they say so. PET-MAD ran with D3 dispersion. The slab is Ir96, with its lowest 64 atoms held, in a cell of 1.03 nm² by 27.5 Å, with a dipole correction. Its k-mesh is 2×2 shifted for structures and 3×3 shifted for energies, which are extrapolated from a Gaussian smearing of 0.2 eV. Each energy had a search for lower electronic states. rev-vdW-DF2's also tested for a magnet, and the other methods have spin only where it found one. In a bond or a structure the slab's atoms are marked (s) and the layer's (l), and z is from the slab's highest atom under the layer alone. Atoms count as bonded within 1.22 times the sum of their covalent radii plus 0.1 Å, and hollows of different stacking aren't told apart. Wavenumbers are with the slab held still, so by the reduced mass the stretch of a bond to one of its atoms is too low, by up to about half where that atom is much the lighter. The layer is held still too, so the stretch of a heavy atom's bond to one of its light atoms can be several times too low. The layer's copies are spectators, and whatever the equation names is added to them. Every structure has that same count, which stay whole on the slab but are arranged anew, and its energy is taken against the layer alone, as its own search arranged it, which needn't be the lowest way. What is added can squeeze the spectators into the rest of a small cell, which can cost more than on a wide face at this coverage. Only a metal atom that is added, bare or in a complex, may bond to spectators, and not if one of its ligands is their like. Any other bond to one counts as another species, and so as another step. Whether such a layer would form, or last at a process's temperature, isn't tested here.", "the_layer_alone_in_rev-vdW-DF2": {"copies_by_their_bonds": {"C to 1 Ir": 8}}, "known_errors": ["Against 9 binding energies of H, O and small molecules on Ru, Rh and Ir, derived from measurements, the mean absolute error was 0.33 eV (29% of the mean size) in rev-vdW-DF2, 0.49 (43%) in r²SCAN+rVV10, 0.33 (29%) in optB88-vdW and 0.29 (25%) in RPBE. In rev-vdW-DF2, all of them were too strong. RPBE's error is mostly that of NH₃ and two alkanes, which it binds too weakly or not at all. In rev-vdW-DF2, 7 differences between them of over 0.2 eV (0.61 on average) were 25% off, and 100% had the right sign. So rev-vdW-DF2 missed our pass mark (0.2 eV and 25%, with differences under 50% off and 85% right in sign). Trends between faces are barely tested. No measured case had a halogen, a precursor or a large ligand, or was on Mo or a compound.", "That check is of clean faces. Among spectators only two values were checked, water's binding among O on Ru and CO's barrier to burning among O on Rh (with 0.44 of a layer, against the measured 0.5), and the mean absolute error was 0.18 eV (20% of the mean size) in rev-vdW-DF2, 0.33 (37%) in r²SCAN+rVV10, 0.18 (21%) in optB88-vdW and 0.27 (30%) in RPBE. These are too few for a pass.", "A lower arrangement may exist. A fragment that is no step's reactant has seldom had such a start.", "Of 161 random states and tops on covered faces, a search twice as long from another seed found one lower by over 0.1 eV for 29 (18%), by 1.12 eV at most, and only a higher one for 25. It found one for 1 of the 2 that had none.", "In 14 random cases with no spin in the narrower cells, VASP's r²SCAN+rVV10 gave the saddles' heights over their two ends within 0.008 eV of this program's on average (1.0% of their mean size), and 0.04 eV at worst."], "search": "The learned potential PET-MAD relaxed 72 starts, and then 32 changes to the lowest. Another learned potential relaxed the lowest again. DFT relaxed 4 of the proposed structures.", "reaction": "N2H4(g) → N2H4*", "its_energy_eV": {"covered": {"rev-vdW-DF2": -1.49, "r²SCAN+rVV10": -1.74, "optB88-vdW": -1.36, "RPBE": -0.02, "range": "1.72 eV, 149% of their mean size (0.38 eV without RPBE)", "signs": "too near zero to tell"}, "clean": {"rev-vdW-DF2": -1.73, "r²SCAN+rVV10": -1.99, "optB88-vdW": -1.65, "RPBE": -0.74}}, "rise_from_the_clean_face_eV": {"rev-vdW-DF2": 0.23, "r²SCAN+rVV10": 0.25, "optB88-vdW": 0.29, "RPBE": 0.72, "range": "0.49 eV, 132% of their mean size (0.06 eV without RPBE)", "signs": "agree"}, "in_rev-vdW-DF2": {"bonded": "N to 1 Ir (×2)", "bonded_on_the_clean_face": "N to 1 Ir (×2)", "bonds_to_the_slab_Å": {"N1–Ir(s)": [2.17], "N4–Ir(s)": [2.21]}, "own_bonds_Å": {"N1–H2": 1.03, "N1–H3": 1.04, "N1–N4": 1.47, "N4–H5": 1.03, "N4–H6": 1.03}, "bader_charge_e": 0.38, "bader_charges_e": {"N1": -0.67, "H2": 0.42, "H3": 0.45, "N4": -0.66, "H5": 0.42, "H6": 0.41}, "work_function_eV": {"the_layer_alone": 6.23, "with_it": 5.53}, "wavenumbers_cm-1": "181 202 217 310 453 587 666 880 1145 1178 1198 1367 1548 1572 3129 3273 3342 3368", "to_the_nearest_spectators_Å": ["H3–O(l) 1.99", "H5–O(l) 2.20", "H2–O(l) 2.42"], "structure_Å": "N1 0.00 0.00 1.91; H2 -0.41 0.74 2.50; H3 0.93 -0.25 2.30; N4 -0.85 -1.20 1.95; H5 -0.42 -1.90 2.57; H6 -1.76 -0.93 2.33; Ir(s) 0.18 0.53 -0.19; Ir(s) -1.11 -1.79 -0.17; O(l) 2.77 -1.00 2.37; O(l) 0.46 -3.89 2.94; O(l) 1.01 2.64 2.92"}, "run_times": ["a search for a fragment's layers with the learned potential PET-MAD (136 atoms): 3,047 s on 16 vCPUs (AMD EPYC).", "anneals by molecular dynamics, and relaxations with a learned potential, and not DFT (112 atoms): 83 s on one shared H100.", "relaxations with a learned potential, and not DFT, 2 runs (112 to 118 atoms): 2 s each on one shared H100.", "rev-vdW-DF2 relaxation of a slab in our DFT code, 9 runs (112 to 118 atoms): 79 to 223 s each on 16 vCPUs (AMD EPYC, Intel Xeon).", "rev-vdW-DF2 single point on a slab in our DFT code, with a search for lower electronic states, 3 runs (112 to 118 atoms): 47 to 500 s each on 16 vCPUs (AMD EPYC).", "a search for a fragment's poses with the learned potential PET-MAD (102 atoms): 273 s on 16 vCPUs (AMD EPYC).", "a search for a fragment's poses among spectators with the learned potential PET-MAD (118 atoms): 552 s on 16 vCPUs (AMD EPYC).", "r²SCAN+rVV10 single point on a slab in our DFT code, with a search for lower electronic states, 2 runs (112 to 118 atoms): 358 to 763 s each on 16 vCPUs (AMD EPYC, Intel Xeon).", "optB88-vdW single point on a slab in our DFT code, with a search for lower electronic states, 2 runs (112 to 118 atoms): 72 to 94 s each on 16 vCPUs (AMD EPYC).", "RPBE single point on a slab in our DFT code, with a search for lower electronic states, 2 runs (112 to 118 atoms): 49 to 154 s each on 16 vCPUs (AMD EPYC, Intel Xeon).", "rev-vdW-DF2 force constants of an adsorbate by finite differences in our DFT code (118 atoms): 1,315 s on 16 vCPUs (Intel Xeon)."]}